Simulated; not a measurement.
{"material": "amorphous SiO₂/largely crystalline HfO₂ with an oxide layer of 75% Dy and 25% Sn", "family": "dipole layers between amorphous silica and largely crystalline hafnia", "design": {"dopant": "Dy", "codopant": "Sn", "share": 25}, "added_cations_1e14_per_cm2": {"Dy": 5.44, "Sn": 1.81}, "method": "Learned potentials made this structure. NEP89 quenched the two films, and PET-MAD relaxed them, and then, with every mass set to 25 u, melted the middle of the stack at 5000 K, held it at 3200 K for 4.5 ps, cooled it to 1400 K in 9 ps and then to 100 K, and relaxed it. r²SCAN in our DFT code at 500 eV (PAW, Γ point, dipole correction) then relaxed it for up to 12 steps, towards 0.12 eV/Å. Atoms tagged 0 stayed where the potentials put them, and those tagged 2 moved as one body. The undoped stacks' and crystalline oxides' values were calculated beforehand in our DFT code, with the same PAW files. A threshold shift is the vacuum step of a blank, which is the same stack with a layer of HfO₂, less this stack's. The learned potential is poor for open 4f shells, so it melted Y in place of Dy, and only the DFT relaxation tells the two apart. There Dy is trivalent, with its 4f electrons held in the core, so their levels are left out of the gap.", "check_against_measurements": "This method missed its check: for six elements, differences between mean shifts were 0.32 V off, where 0.25 was allowed and predicting no change gives 0.44. That supports a large change's direction, and not its size. The other quantities are unchecked. Measured with Dy alone, in other stacks: about −0.25 V from a 1 nm cap, of which an unknown share reached the interface (Van Elshocht et al., Journal of Vacuum Science and Technology B 27, 209, 2009). No measured shift was compared for Sn.", "limits": "There is no silicon channel, gate metal or fixed charge, and the layer was put at the interface by hand. The potentials have no explicit long-range electrostatics. PET-MAD's energies favour large dipoles more than r²SCAN's do, so it probably exaggerates differences between layers. The slab's free faces can set its gap. The melt's height is fixed by an assumed volume for each oxide, which the added thickness mostly repeats.", "note": "This is one small glass. Its step scatters from glass to glass by 0.6 to 1.2 V, depending on the layer, so only the mean of many is a prediction. A state's shares are as our DFT code divides it among the atoms, and another division would give other shares.", "caution": "Some of these results are doubtful; see the notes after them.", "zero_of_the_shifts": "The blank only adds HfO₂ to HfO₂, which should shift nothing, yet its vacuum step lies 0.26 ± 0.05 V from that of the stack with no layer, for an unknown cause. So the zero of these shifts is unsure by about that much, and those from the blank were mostly more negative than the measured ones. This layer's mean shift is negative from the blank and positive from the stack with no layer, so the calculation doesn't show which way it moves a threshold.", "threshold_shift_of_all_cells_V": {"mean": -0.245, "standard_error": 0.073, "cells": 123, "mean_from_the_stack_with_no_layer": 0.01}, "r2SCAN": {"vacuum_step_hafnia_less_silica_eV": -0.954, "slab_gap_eV": 3.909, "highest_filled_state_shares": {"Si": 0.0, "O": 0.95, "Hf": 0.03, "Dy": 0.01, "Sn": 0.0}, "lowest_empty_state_shares": {"Si": 0.03, "O": 0.6, "Hf": 0.05, "Dy": 0.07, "Sn": 0.26}, "threshold_shift_V": -0.83, "largest_force_left_eV_per_angstrom": 0.105, "dopants": {"Dy": {"effective_coordination_number": 5.3, "oxygen_bond_angstrom": 2.238, "share_of_its_oxygens_on_Si": 0.33, "share_of_its_oxygens_on_Hf": 0.59}, "Sn": {"effective_coordination_number": 4.49, "oxygen_bond_angstrom": 2.018, "share_of_its_oxygens_on_Si": 0.5, "share_of_its_oxygens_on_Hf": 0.3}}, "Si_O_Si_bridges": 41, "oxygens_on_one_Si": 14, "O_O_bonds": 0}, "structure_from_the_learned_potentials": {"cell_angstrom": [10.5, 10.5, 29.0], "elements": "Si Si Si O O Si O Si O O O O O Si O Si O Si O O O Si O O Si O O O O O Si Si Si O Si Si O Si O O O O Si O Si O O O O O Si Si O O O Si Si O O O Si O O Si O O O O O O O O O O Hf O Hf Hf Hf O O Hf O O O O O O Hf Hf O Hf Hf O O Hf Hf O O Hf Hf Hf O O O Hf O Hf O Hf Hf O O O O O Hf O O Hf O O O O O O O O O O Hf O O O O O Hf O O Hf O O O Hf Dy Dy O O O O Sn O O O Dy O Dy O O O Dy O Sn O Dy", "tags": "011111111000010101011101111100100011001111100111110000000001000010010111211122221121122112212122121221212111221211121122111121211211222121222221111111111111111111111", "positions_angstrom": [[6.223, 4.49, 6.471], [5.519, 4.196, 9.398], [9.296, 3.977, 11.559], [6.681, 1.146, 12.318], [8.873, 5.562, 11.339], [2.579, 5.415, 9.728], [9.857, 3.46, 10.114], [2.84, 5.858, 12.718], [8.727, 9.51, 13.927], [4.187, 0.811, 5.821], [7.568, 8.087, 5.923], [6.368, 3.982, 7.999], [7.666, 4.291, 5.724], [6.769, 5.064, 14.624], [9.73, 7.758, 7.404], [6.934, 2.14, 11.111], [4.166, 2.169, 8.015], [9.163, 8.517, 15.188], [9.373, 4.705, 7.658], [10.059, 3.673, 12.933], [4.502, 9.835, 12.573], [3.969, 9.657, 11.077], [4.89, 8.663, 6.276], [3.048, 7.459, 12.636], [7.276, 5.82, 11.518], [4.009, 4.807, 9.135], [6.996, 7.423, 11.224], [7.889, 1.405, 9.962], [3.679, 10.112, 8.114], [10.27, 10.38, 7.131], [7.412, 0.056, 9.256], [9.988, 9.17, 8.145], [6.169, 7.696, 6.732], [6.127, 0.39, 8.296], [6.195, 8.141, 9.956], [4.163, 4.056, 14.695], [9.416, 6.224, 5.374], [9.2, 7.764, 5.869], [6.285, 5.288, 10.344], [0.444, 7.907, 11.248], [4.655, 8.342, 10.336], [1.397, 5.874, 13.496], [1.552, 8.306, 10.106], [8.571, 9.499, 8.822], [10.389, 3.931, 8.67], [6.774, 9.618, 10.427], [1.24, 4.824, 9.041], [5.676, 2.814, 10.269], [2.412, 7.028, 9.572], [10.011, 9.56, 16.097], [9.216, 4.729, 6.028], [3.746, 9.859, 6.494], [6.428, 7.874, 8.355], [5.076, 3.48, 5.866], [2.205, 9.547, 5.954], [0.645, 10.102, 5.798], [0.906, 2.618, 6.129], [0.977, 9.071, 8.765], [0.717, 1.18, 5.326], [2.678, 5.071, 11.314], [3.995, 2.358, 6.395], [5.842, 6.102, 6.433], [2.51, 2.918, 6.003], [4.596, 0.791, 8.777], [4.366, 0.574, 10.342], [0.59, 2.769, 7.749], [10.373, 3.712, 5.452], [2.399, 9.467, 10.86], [10.183, 8.895, 5.103], [6.95, 5.539, 13.074], [7.798, 3.359, 11.684], [5.809, 3.647, 14.664], [9.628, 4.656, 22.075], [1.627, 9.59, 14.088], [9.502, 7.233, 19.766], [5.932, 6.154, 18.049], [0.879, 0.521, 22.368], [6.128, 8.43, 23.465], [2.624, 3.183, 23.467], [6.128, 9.903, 22.076], [6.064, 3.394, 17.746], [9.638, 2.254, 19.711], [6.127, 1.931, 21.882], [0.903, 0.863, 20.117], [0.882, 6.32, 20.171], [4.376, 1.886, 23.84], [0.878, 1.891, 23.84], [4.348, 0.762, 20.192], [6.114, 2.15, 19.737], [9.627, 3.185, 23.467], [2.629, 9.906, 22.081], [4.216, 9.908, 18.448], [6.124, 3.182, 23.467], [4.032, 5.197, 13.572], [0.878, 7.139, 23.841], [9.631, 8.434, 23.469], [5.962, 7.899, 16.265], [2.628, 1.934, 21.882], [4.338, 1.283, 15.895], [4.377, 0.519, 22.367], [4.375, 5.768, 22.36], [7.988, 9.952, 18.753], [6.131, 7.18, 21.878], [4.42, 5.987, 20.188], [7.873, 1.887, 23.838], [0.846, 4.742, 18.342], [9.765, 6.094, 18.112], [2.595, 2.114, 19.784], [7.878, 7.136, 23.834], [0.877, 5.773, 22.364], [6.147, 7.34, 19.747], [0.874, 4.333, 23.894], [7.794, 3.243, 19.797], [6.149, 0.795, 18.127], [2.681, 5.994, 18.241], [4.376, 4.328, 23.888], [2.748, 7.29, 19.764], [7.8, 8.493, 20.156], [9.634, 1.936, 21.884], [2.628, 8.432, 23.467], [0.975, 1.325, 16.067], [8.131, 4.772, 15.442], [9.728, 3.514, 18.109], [7.781, 0.725, 20.275], [7.876, 4.329, 23.89], [7.847, 5.982, 20.1], [9.63, 9.906, 22.08], [2.317, 8.938, 18.752], [0.892, 3.438, 19.983], [6.127, 4.653, 22.075], [2.451, 2.575, 16.336], [9.356, 0.898, 18.241], [4.379, 7.134, 23.834], [2.626, 7.183, 21.88], [9.638, 7.185, 21.881], [5.849, 9.134, 14.715], [7.876, 5.768, 22.363], [4.462, 3.334, 19.821], [2.624, 4.656, 22.078], [7.877, 0.518, 22.367], [4.38, 9.576, 23.892], [7.876, 9.578, 23.893], [0.88, 9.582, 23.897], [4.352, 4.757, 18.326], [10.288, 4.995, 14.702], [6.774, 9.607, 12.817], [2.597, 3.452, 18.197], [10.074, 7.336, 14.485], [6.316, 8.788, 18.139], [3.028, 2.95, 14.409], [1.1, 7.964, 13.15], [2.799, 0.952, 18.051], [4.474, 8.51, 19.902], [7.835, 1.468, 15.594], [0.766, 10.289, 17.883], [5.851, 6.176, 15.318], [7.934, 4.743, 18.075], [7.974, 7.909, 16.072], [4.136, 8.905, 16.655], [1.051, 4.22, 16.289], [9.721, 0.847, 14.893], [9.786, 8.894, 18.757], [6.136, 1.95, 16.333], [3.942, 4.336, 16.28], [3.748, 9.943, 14.663]]}, "structure_after_r2SCAN": {"cell_angstrom": [10.5, 10.5, 29.0], "elements": "Si Si Si O O Si O Si O O O O O Si O Si O Si O O O Si O O Si O O O O O Si Si Si O Si Si O Si O O O O Si O Si O O O O O Si Si O O O Si Si O O O Si O O Si O O O O O O O O O O Hf O Hf Hf Hf O O Hf O O O O O O Hf Hf O Hf Hf O O Hf Hf O O Hf Hf Hf O O O Hf O Hf O Hf Hf O O O O O Hf O O Hf O O O O O O O O O O Hf O O O O O Hf O O Hf O O O Hf Dy Dy O O O O Sn O O O Dy O Dy O O O Dy O Sn O Dy", "tags": "011111111000010101011101111100100011001111100111110000000001000010010111211122221121122112212122121221212111221211121122111121211211222121222221111111111111111111111", "positions_angstrom": [[6.223, 4.49, 6.471], [5.488, 4.197, 9.372], [9.26, 3.955, 11.522], [6.592, 1.173, 12.29], [8.862, 5.546, 11.298], [2.552, 5.423, 9.666], [9.873, 3.437, 10.104], [2.728, 5.83, 12.645], [8.641, 9.439, 13.751], [4.187, 0.811, 5.821], [7.568, 8.087, 5.923], [6.368, 3.982, 7.999], [7.666, 4.291, 5.724], [6.638, 4.999, 14.504], [9.73, 7.758, 7.404], [6.881, 2.146, 11.08], [4.166, 2.169, 8.015], [9.014, 8.474, 15.048], [9.373, 4.705, 7.658], [9.985, 3.599, 12.9], [4.41, 9.832, 12.53], [3.916, 9.653, 11.032], [4.89, 8.663, 6.276], [2.938, 7.433, 12.599], [7.26, 5.815, 11.455], [3.985, 4.809, 9.095], [6.987, 7.419, 11.188], [7.868, 1.402, 9.964], [3.679, 10.112, 8.114], [10.27, 10.38, 7.131], [7.41, 0.052, 9.251], [9.988, 9.17, 8.145], [6.169, 7.696, 6.732], [6.127, 0.39, 8.296], [6.176, 8.142, 9.943], [4.045, 3.964, 14.499], [9.416, 6.224, 5.374], [9.2, 7.764, 5.869], [6.262, 5.299, 10.285], [0.392, 7.864, 11.174], [4.635, 8.344, 10.318], [1.288, 5.829, 13.426], [1.533, 8.281, 10.081], [8.571, 9.499, 8.822], [10.389, 3.931, 8.67], [6.753, 9.619, 10.41], [1.216, 4.858, 8.968], [5.629, 2.815, 10.236], [2.42, 7.038, 9.52], [9.839, 9.534, 15.942], [9.216, 4.729, 6.028], [3.746, 9.859, 6.494], [6.428, 7.874, 8.355], [5.076, 3.48, 5.866], [2.205, 9.547, 5.954], [0.645, 10.102, 5.798], [0.906, 2.618, 6.129], [0.977, 9.071, 8.765], [0.717, 1.18, 5.326], [2.562, 5.061, 11.238], [3.995, 2.358, 6.395], [5.842, 6.102, 6.433], [2.51, 2.918, 6.003], [4.596, 0.791, 8.777], [4.331, 0.576, 10.33], [0.59, 2.769, 7.749], [10.373, 3.712, 5.452], [2.351, 9.458, 10.836], [10.183, 8.895, 5.103], [6.906, 5.508, 12.989], [7.752, 3.373, 11.614], [5.695, 3.577, 14.483], [9.457, 4.566, 21.829], [1.454, 9.558, 13.97], [9.344, 7.152, 19.521], [5.761, 6.104, 17.827], [0.708, 0.431, 22.122], [5.957, 8.339, 23.219], [2.453, 3.093, 23.221], [5.957, 9.813, 21.83], [5.912, 3.326, 17.524], [9.478, 2.175, 19.476], [5.956, 1.841, 21.636], [0.743, 0.781, 19.864], [0.717, 6.218, 19.928], [4.205, 1.796, 23.594], [0.707, 1.801, 23.594], [4.195, 0.673, 19.953], [5.966, 2.072, 19.5], [9.457, 3.095, 23.221], [2.458, 9.816, 21.835], [4.048, 9.819, 18.262], [5.954, 3.092, 23.221], [3.948, 5.139, 13.417], [0.707, 7.049, 23.595], [9.46, 8.344, 23.223], [5.787, 7.828, 16.111], [2.457, 1.843, 21.636], [4.218, 1.242, 15.692], [4.207, 0.429, 22.121], [4.204, 5.678, 22.114], [7.844, 9.866, 18.521], [5.96, 7.09, 21.632], [4.247, 5.898, 19.95], [7.703, 1.796, 23.592], [0.694, 4.669, 18.142], [9.614, 6.026, 17.856], [2.443, 2.04, 19.552], [7.708, 7.046, 23.588], [0.706, 5.682, 22.118], [5.984, 7.272, 19.527], [0.703, 4.243, 23.648], [7.634, 3.162, 19.572], [6.027, 0.734, 17.879], [2.525, 5.928, 17.996], [4.205, 4.237, 23.642], [2.58, 7.207, 19.526], [7.647, 8.408, 19.913], [9.463, 1.845, 21.638], [2.458, 8.342, 23.221], [0.862, 1.245, 15.855], [7.973, 4.704, 15.358], [9.575, 3.446, 17.895], [7.617, 0.634, 20.035], [7.705, 4.239, 23.644], [7.686, 5.903, 19.852], [9.459, 9.816, 21.834], [2.157, 8.876, 18.556], [0.741, 3.356, 19.768], [5.956, 4.563, 21.829], [2.324, 2.504, 16.132], [9.191, 0.832, 18.009], [4.208, 7.044, 23.588], [2.456, 7.093, 21.634], [9.468, 7.095, 21.635], [5.714, 9.126, 14.628], [7.706, 5.678, 22.117], [4.311, 3.247, 19.596], [2.454, 4.565, 21.832], [7.707, 0.428, 22.121], [4.209, 9.486, 23.646], [7.705, 9.488, 23.647], [0.709, 9.491, 23.651], [4.196, 4.684, 18.109], [10.134, 4.96, 14.619], [6.668, 9.626, 12.772], [2.448, 3.389, 17.992], [9.941, 7.282, 14.391], [6.12, 8.746, 17.958], [2.906, 2.873, 14.194], [0.978, 7.905, 13.086], [2.663, 0.888, 17.821], [4.298, 8.416, 19.701], [7.705, 1.398, 15.326], [0.618, 10.233, 17.686], [5.7, 6.114, 15.152], [7.776, 4.672, 17.878], [7.81, 7.884, 15.922], [3.945, 8.801, 16.472], [0.923, 4.136, 16.102], [9.628, 0.8, 14.673], [9.65, 8.827, 18.558], [6.029, 1.879, 16.115], [3.797, 4.26, 16.073], [3.587, 9.912, 14.559]]}, "notes_on_the_results": {"known_limit": "Where our DFT code holds a lanthanide's 4f shell in the core, it uses pslibrary's PAW files with an added f projector. That projector was set by agreement with VASP, so a repeat in VASP isn't wholly independent. "}, "run_times": ["melt and quench of 2 cells with the learned potential PET-MAD, 64 runs (165 atoms): 2,145 to 5,283 s each on 4 vCPUs (AMD EPYC, Intel Xeon).", "r²SCAN relaxation in our DFT code, 126 runs (165 atoms): 118 to 1,327 s each on 16 vCPUs (AMD EPYC, Intel Xeon).", "HSE06 single point in our DFT code, 4 runs (165 atoms): 868 to 1,175 s each on 16 vCPUs (AMD EPYC, Intel Xeon)."]}